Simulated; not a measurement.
{"formula": "RbMnRuAs2", "space_group": "I-4m2", "property": "electric field gradients and quadrupole couplings", "method": {"name": "r²SCAN", "program": "dft", "known_error": "In our tests on 74 crystals, none a known magnet or with a U, 83 quadrupole couplings lay typically 10% from the measured ones, but small ones can be far off, and in four salts with nearly degenerate d orbitals Fe's Mössbauer splittings were mostly 1.6 to 3 times too large."}, "notes": ["The gradients are for atoms at rest. Vzz is the tensor's principal value of largest size. A coupling is the size of eQVzz/h, for the isotope's tabulated quadrupole moment Q (Stone, IAEA, INDC(NDS)-0833, 2021).", "The gradients are those of the magnetic state, whose order, uneven filling of the orbitals or slight distortion can give a site a gradient or an asymmetry that the structure's symmetry forbids. Where it makes a site's atoms differ, the largest is given. An NQR line leaves out the hyperfine field of that order, which would split it.", "The remaining notes are on the crystal's structure and ground state.", "r²SCAN can give a metal moments that are too large, or that the real one lacks, and can choose the wrong order."], "caution": "Some of these results are doubtful; see the notes after them.", "values": {"sites": {"Rb": {"Vzz_1e21_V_per_m2": -4.07, "asymmetry": 0.0, "isotope": "87Rb", "quadrupole_coupling_size_MHz": 13.2, "highest_NQR_line_MHz": 6.58}, "Mn": {"Vzz_1e21_V_per_m2": 4.47, "asymmetry": 0.0, "isotope": "55Mn", "quadrupole_coupling_size_MHz": 35.6, "highest_NQR_line_MHz": 10.7}, "Ru": {"Vzz_1e21_V_per_m2": -1.96, "asymmetry": 0.0, "isotope": "101Ru", "quadrupole_coupling_size_MHz": 21.8, "highest_NQR_line_MHz": 6.53}, "As": {"Vzz_1e21_V_per_m2": 3.59, "asymmetry": 0.64, "Vzz_axis": "at right angles to c", "isotope": "75As", "quadrupole_coupling_size_MHz": 27.0, "highest_NQR_line_MHz": 14.4}}}, "structure": {"cell": {"a": 3.931, "c": 14.65}, "sites": [["Rb", "2a", 0, 0, 0], ["Mn", "2c", 0, 0.5, 0.25], ["Ru", "2d", 0, 0.5, 0.75], ["As", "4e", 0, 0, 0.3497]], "relaxed_in": "r²SCAN", "starting_structure": "a calculated one from the Open Quantum Materials Database"}, "ground_state": {"method": "r²SCAN", "program": "dft", "energy_above_hull_meV_per_atom": 43, "magnetic_order": "ferromagnetic", "kind_of_order_is_decided_in_this_method": false}, "notes_on_the_results": {"notes": ["By Löwdin's projections, As's p orbital along the axis of Vzz holds 1.22 electrons, and the two across it 1.33 each on average. These counts move charge from anions to cations, so they compare only between sites with like neighbours, and to about 0.03 electron. In our tests an imbalance of under 0.2 electron followed the gradient poorly.", "At Rb, Mn and Ru, a coarser mesh of k-points may change the gradient by up to a quarter, or by 0.04 × 10²¹ V/m² where it is small.", "The remaining notes are on the crystal's structure and ground state.", "The magnetic order is undecided, since the lowest states are too close to rank with confidence."]}, "run_times": {"this_property": ["r²SCAN single point with electric field gradients (5 atoms, 3,888 k-points, spin-polarised): 2.5 min on 16 vCPUs (Intel Xeon).", "r²SCAN single point with electric field gradients (5 atoms, 1,728 k-points, spin-polarised): 3.9 min on 4 vCPUs (Intel Xeon).", "r²SCAN single point (5 atoms, 784 k-points, spin-polarised): 2.0 min on 4 vCPUs (Intel Xeon).", "Together these used 64 vCPU-minutes."]}}